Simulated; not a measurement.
{"formula": "Ba2Pd6AuSb", "space_group": "C2/m", "property": "plasma frequency and Fermi velocity", "method": {"name": "r²SCAN", "program": "The DFT code and BoltzTraP2 26.3.1", "known_error": "In our tests on 28 metals, its plasma frequencies missed the measured ones by 13% in the median and were mostly too high, most of all in the magnets Fe and FeSn, at 1.7 and 2.6 times the measured."}, "notes": ["BoltzTraP2 interpolated the bands from 694 irreducible k-points. The sums over the Fermi surface are at 300 K, without spin–orbit coupling. The plasma frequency is Drude's, unscreened. All electrons are taken to have one mean free path λ, which isn't calculated. Correlations that make electrons heavier are left out."], "values": {"plasma_frequency_eV": 2.55, "rms_fermi_velocity_1e5_m_per_s": 4.22, "resistivity_times_mean_free_path_1e-16_ohm_m2": 33.1, "lowest_plasma_frequency_eV": 2.04, "highest_plasma_frequency_eV": 2.77, "resistivity_times_mean_free_path_along_best_axis_1e-16_ohm_m2": 28.1, "resistivity_times_mean_free_path_along_worst_axis_1e-16_ohm_m2": 47.9}, "structure": {"cell": {"a": 12.654, "b": 5.586, "c": 8.992, "beta": 133.03}, "sites": [["Ba", "4i", 0.2674, 0, 0.8081], ["Pd", "4i", 0.2483, 0, 0.4025], ["Pd", "8j", 0.0153, 0.2412, 0.2771], ["Au", "2a", 0, 0, 0], ["Sb", "2d", 0, 0.5, 0.5]], "relaxed_in": "r²SCAN", "starting_structure": "a calculated one from the Alexandria database"}, "ground_state": {"method": "r²SCAN", "program": "dft", "energy_above_hull_meV_per_atom": 42, "magnetic_order": "none"}, "notes_on_the_results": {"notes": ["The plasma frequency is 2.77 eV along b, 2.76 at 6° from c and 2.04 at 6° from the normal to the bc plane, with a root mean square of 2.55. On their own k-mesh, these sums have 0.32 states per eV and atom at the Fermi level.", "The resistivity times λ is 28.1 × 10⁻¹⁶ Ω m² at 9° from c, 29.2 along b and 47.9 at 9° from the normal to the bc plane, with a harmonic mean of 33.1."]}, "run_times": {"this_property": ["r²SCAN single point with band energies, 5 runs (10 atoms, 240 k-points): from 17 s (bands at 94 k-points) to 33 s (bands at 320 k-points) on 16 vCPUs (AMD EPYC), summing to 2.0 min.", "BoltzTraP2, band interpolation and Boltzmann transport, 3 runs (10 atoms, 5 bands): from 3 s (94 irreducible k-points) to 4 s (694 irreducible k-points) on 4 vCPUs (AMD EPYC), summing to 10 s.", "Together these used 33 vCPU-minutes."]}}